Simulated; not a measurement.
{"formula": "SnGeO4", "space_group": "Cmmm", "property": "point defect", "of": {"defect": "interstitial Ge"}, "method": {"name": "HSE06 supercell at one k-point, with the atoms held where r²SCAN left them after a search in PBEsol, and corrected for its size", "program": "VASP 6.6.1, with our DFT code for the band gap and the permittivities, and pydefect 0.10.1 for the correction", "known_error": "This sort of defect wasn't checked systematically, but donors' levels deeper than 0.1 eV were 0.3 eV from measured ones on average, and anion vacancies' 0.5 eV."}, "notes": ["Charges from +4 to 0 were calculated, in a supercell of 78 atoms whose images lie 9.7 Å apart. There, at one mean-value k-point, away from Γ, VASP relaxed 19 defect structures with PBEsol, and then, with r²SCAN, the best at each charge that the defect held. A relaxation stops, often at its first step in the second functional, once it is predicted to gain under 4 meV more in the first or 8 meV in the second, and that gain is counted. One that runs out of steps may have up to 50 meV left. The size correction (after Kumagai and Oba) uses a static permittivity of 11.7 to 13.8 by axis.", "VASP then ran HSE06 on four of the defect's structures and on the perfect cell, with the atoms held. Those are the states that were stable in r²SCAN or might become so, and the hybrid hasn't tested any other charge. The valence-band top is the perfect cell's highest level, moved by r²SCAN's step from its k-point to the true top, and the gap of 3.0 eV is HSE06's by our DFT code. These values leave out spin–orbit coupling, which hardly changes the ground state's gap.", "Only its likeliest places were calculated, so a lower one may have been missed. Only the nearest neighbours are listed, so longer bonds may be left out.", "The remaining notes are on the crystal's structure and ground state.", "The gap of an oxide of Zn, Cd, In or tetravalent Sn in r²SCAN is often half the real one."], "caution": "Some of these results are doubtful; see the notes after them.", "structure": {"cell": {"a": 6.428, "b": 6.545, "c": 3.043}, "sites": [["Sn", "2a", 0, 0, 0], ["Ge", "2c", 0.5, 0, 0.5], ["O", "4h", 0.2084, 0, 0.5], ["O", "4i", 0, 0.3166, 0]], "relaxed_in": "r²SCAN", "starting_structure": "a calculated one from the Open Quantum Materials Database"}, "values": {"host_band_gap_eV": 2.97, "stable_charges": [4, 2, 1, 0], "further_charges_may_be_stable": true, "transition_levels": [{"charges": "+4/+2", "above_valence_band_eV": 2.21, "below_conduction_band_eV": 0.76}, {"charges": "+2/+1", "above_valence_band_eV": 2.89, "below_conduction_band_eV": 0.08, "kind": "shallow donor"}, {"charges": "+1/0", "above_valence_band_eV": 2.95, "below_conduction_band_eV": 0.02, "kind": "shallow donor"}]}, "ground_state": {"method": "r²SCAN", "program": "our DFT code", "energy_above_hull_meV_per_atom": 51, "magnetic_order": "none"}, "notes_on_the_results": {"notes": ["As the Fermi level rises through the gap, the defect's charge goes from +4 to +2, then +1, then 0. (+4/+2) lies 2.21 eV above the valence-band top and 0.76 eV below the conduction-band bottom. It takes more than one electron at once (negative U), and there the charge +3 lies 0.66 eV higher. (+2/+1) is shallow: no deeper state of its electron was found, and a hydrogen-like model with a calculated band mass of 0.23 free-electron masses binds it by roughly 0.08 eV. (+1/0) is shallow: no deeper state of its electron was found, and a hydrogen-like model with a calculated band mass of 0.23 free-electron masses binds it by roughly 0.02 eV. No negative state was found to be stable in the gap.", "Counting from the valence-band top, the study from r²SCAN's energies, in the same gap, has (+4/+2) at 2.25 eV; (+2/+1) shallow, about 0.08 eV from the conduction-band bottom by a hydrogen-like model; (+1/0) shallow, about 0.02 eV from the conduction-band bottom by a hydrogen-like model.", "At a charge of +2, it has 4 O at 1.81 to 1.96 Å, and one Sn atom has moved 1.3 Å away from it. At a charge of +4, it has 6 O at 1.79 to 1.96 Å.", "In HSE06 some of the charge is in a band at a charge of +1, so that state is left out.", "No run was made at a negative charge, since the search stops where PBEsol shows no level of the defect's own for more electrons, so such a state isn't ruled out.", "These further numbers aren't settled. A state at a charge of +1 isn't counted, since some of the charge is in a band. If it is counted, then by HSE06's own states, at +4, +3, +2 and +1, (+2/+1) lies 0.55 eV inside the conduction band. The energy of so spread an electron depends on the cell. At its one k-point, the perfect crystal's lowest empty level lies 1.18 eV above the conduction-band bottom, and the electron gains up to 0.16 eV by exchange with itself.", "A shallow level's depth isn't the hybrid's own, since the model takes its mass and permittivity from the study in r²SCAN. HSE06 often makes so wide a gap too narrow, by a few tenths of an eV or, in the widest, by over 2 eV, so levels may lie further from one edge or both than is given, and one just inside the true gap may be missed."]}, "run_times": {"this_property": ["Our DFT code, r²SCAN single point (6 atoms, 128 k-points): 4 s on 4 vCPUs (Intel Xeon 6975P-C).", "Our DFT code, HSE06 single point (6 atoms, 128 k-points): 8 s on 16 vCPUs (Intel Xeon).", "Our DFT code, r²SCAN single point with band energies (6 atoms, 432 k-points, bands at 4 k-points): 6 s on 4 vCPUs (Intel Xeon 6975P-C).", "Our DFT code, r²SCAN DFPT Γ-point phonons, permittivity and Born charges with their ground state (6 atoms, 216 k-points, further k-points of its own for the field's response): 48 s on 4 vCPUs (Intel Xeon 6975P-C).", "pydefect, finite-size charge corrections, 23 runs: 2 to 3 s each on 4 vCPUs, summing to 54 s.", "Its runs, timed or not, include those on the perfect crystal, and the semilocal search for the defect's structures."]}}